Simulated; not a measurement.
{"what": "Modifying a surface, as before an etch: O replaced by S, on bare bixbyite In₂O₃(111)", "coverage": "9 exchanges in the cell, which is 5.1 per nm², or 9 for each (1×1) cell of the unreconstructed face", "series": "The coverage changes, through 1, 3, 6, 9, 12 and 18 in the cell.", "method": "Plane-wave PAW DFT in our DFT code, with a smooth cutoff centred on 570 eV, a Γ-centred 2×2 mesh, a dipole correction, and Gaussian smearing of 0.02 eV, extrapolated to zero. Slabs and gases were relaxed in r²SCAN+rVV10. RPBE, rev-vdW-DF2 and HSE06 are single points on the r²SCAN+rVV10 structures and lattice, and of those only rev-vdW-DF2 has dispersion. The cell keeps the untreated lattice, so a modified layer can be strained. Energies have no zero-point, thermal or spin–orbit terms, and none is a barrier. Each slab's energy had a search for lower electronic states, spin-polarised ones included (a lighter one in HSE06). Each gas is the lowest of a few shapes, in each functional's own lowest spin, which needn't be the measured ground state.", "starting_surface": "In₄₈O₇₂, over 177.7 Å². The slab was cut from the bulk crystal, with 3 trilayers, of which the lowest is held. Its back is bare and relaxed.", "search": "Basin hopping with short anneals, on the learned potentials PET-MAD-XS and PET-MAD-S (1.6), which have no spin, tried 11,503 structures, with the added atoms on the surface, in its bonds and beneath it. The surface's own atoms could move, but none was added or lost beyond the exchange, which fixes only the net composition. A structure didn't count if a molecule had come off, if two like added atoms had bonded, if one lay among the held atoms, or if it stood over 6 Å above the starting top. DFT calculated 16 of them and relaxed 12, with PET-MAD-S choosing the optimiser's steps. The lowest in this cell needn't be the real surface's form, nor one that it can reach.", "known_errors": "This surface's values haven't been checked against measurements. On elemental metals, r²SCAN+rVV10 overbound 14 measured adatoms by a mean 12% of their bonds (0.41 eV), and RPBE erred by 5%. Against nine measured enthalpies of reactions among main-group gases, the bare electronic energies were off by a mean 2% (0.16 eV) in r²SCAN+rVV10, 8% in RPBE, 5% in rev-vdW-DF2 and 2% in HSE06. Against four of tungsten's fluorides, which also lack spin–orbit coupling, r²SCAN+rVV10 overbound by a mean 7% (0.9 eV). Removal energies haven't been checked against measurements, and aren't etch rates. They can jump by several eV between coverages, with how well the hole heals. Of about 1,600 whose remaining atoms another calculation also reached, a fifth were over 10% lower with the rest in its lowest known form. RPBE's removal energies can be far below the others'. In one test each on Si, TiN and HfO₂, relaxing the slabs in RPBE at its own volume raised them by 1, 5 and 19% (up to 0.65 eV), which closed under a fifth of that difference. A second search, twice as hard and from another seed, ended over 0.05 eV a cell above or below the first in 3 of 78 plain overlayers, and in 33 of 76 rebuilt layers. Those 33 differed by a median 3% of the mean reaction energy (0.04 eV), and four by over 10%. On the same structures and one k-point, VASP differed from our DFT code by a mean 0.7% in both 173 reaction energies (0.01 eV) and 100 removal energies (0.03 eV).", "lowest_structure_in_r²SCAN+rVV10": "The added atoms lie on the surface, and break none of its back bonds.", "reaction_energies_eV (negative is downhill)": [{"reaction": "O(surface) + H₂S(g) → S(surface) + H₂O(g)", "mean_from_the_starting_surface": {"r²SCAN+rVV10": -1.01, "RPBE": -0.85, "rev-vdW-DF2": -0.97, "HSE06": -1.11}, "methods_on_its_sign": "they agree", "mean_from_6_to_9_in_the_cell": {"r²SCAN+rVV10": -0.65, "RPBE": -0.54, "rev-vdW-DF2": -0.66, "HSE06": -0.74}}, {"reaction": "O(surface) + 1/2 S₂(g) → S(surface) + 1/2 O₂(g)", "mean_from_the_starting_surface": {"r²SCAN+rVV10": 0.65, "RPBE": 0.74, "rev-vdW-DF2": 0.68, "HSE06": 0.56}, "methods_on_its_sign": "they agree"}], "the_modified_layer": {"about": "All in r²SCAN+rVV10, as means over each group. For the surface's own atoms, two numbers are the values before and after the modification. Bonds are judged by distance. A back bond joins two of the starting surface's atoms, other than H and terminal groups, and counts as broken once it's 25% longer or another atom has gone into it. ICOHP (more negative for a stronger covalent bond, and not a bond energy) and the bond order ICOBI come from our DFT code's own, still provisional projection, and compare only between bonds of the same elements. Bader's charges are left out where their basins are in doubt. Löwdin's depend on the projection, and show only trends.", "added_atoms": [{"atoms": "9 S, bonded to 3 In", "height_over_those_Å": 1.44, "Bader_charge_e": -0.88, "Löwdin_charge_e": -0.31, "S–In": {"length_Å": 2.507, "range_Å": [2.4, 2.61], "ICOHP_eV": -4.23, "ICOBI": 0.66}}], "lowest_and_highest_added_atom_over_the_starting_top_Å": [0.31, 0.7], "mean_distance_to_the_nearest_like_added_atom_Å": {"S": 3.54}, "the_surface's_atoms": [{"atoms": "6 In, bonded to 1 S of the added atoms", "rise_Å": -0.01, "Bader_charge_e": [1.89, 1.74], "change_of_Löwdin_charge_e": -0.18, "back_bonds_an_atom": {"before": 5.0, "kept": 4.0, "lost_in_the_exchange": 1.0}, "kept_back_bonds": {"to": "O", "length_Å": [2.154, 2.158], "ICOHP_eV": [-3.7, -3.57], "ICOBI": [0.46, 0.434]}}, {"atoms": "9 In, bonded to 2 S of the added atoms", "rise_Å": 0.03, "Bader_charge_e": [1.92, 1.7], "change_of_Löwdin_charge_e": -0.28, "back_bonds_an_atom": {"before": 5.3, "kept": 3.3, "lost_in_the_exchange": 2.0}, "kept_back_bonds": {"to": "O", "length_Å": [2.212, 2.188], "ICOHP_eV": [-3.26, -3.4], "ICOBI": [0.405, 0.417]}}, {"atoms": "1 In, bonded to 3 S of the added atoms", "rise_Å": 0.09, "Bader_charge_e": [1.94, 1.67], "change_of_Löwdin_charge_e": -0.37, "back_bonds_an_atom": {"before": 6.0, "kept": 3.0, "lost_in_the_exchange": 3.0}, "kept_back_bonds": {"to": "O", "length_Å": [2.265, 2.229], "ICOHP_eV": [-2.72, -2.95], "ICOBI": [0.313, 0.344]}}], "broken_back_bonds_in_the_cell": 0}, "levels_eV": {"about": "The edges are the highest filled and lowest empty levels on the mesh, from the vacuum over the top face. The whole slab's are often states of its untreated back, so the upper half's take only levels with a third or more of their weight above about the starting slab's middle, and can jump by 1 eV or more as a level crosses that share. They are a thin slab's, which may be surface states, and aren't the bulk's ionisation energy or electron affinity.", "edges": {"r²SCAN+rVV10": {"before": {"whole_slab": [-6.5, -5.09], "upper_half": [-6.5, -5.09]}, "after": {"whole_slab": [-6.72, -5.65], "upper_half": [-6.72, -4.36]}}, "HSE06": {"before": {"whole_slab": [-7.18, -4.8], "upper_half": [-7.18, -4.8]}, "after": {"whole_slab": [-7.11, -5.4], "upper_half": [-7.11, -4.08]}}}, "rise_of_the_vacuum_level_over_the_held_atoms'_potential": {"r²SCAN+rVV10": 0.81, "RPBE": 0.78, "rev-vdW-DF2": 0.63, "HSE06": 0.86}}, "other_structures": {"others_that_r²SCAN+rVV10_relaxed_to_within_0.01_to_0.2_eV_a_cell": 1, "some_with_other_sites_or_bonds (which needn't be the next lowest)": [{"r²SCAN+rVV10_energy_above_this_one_eV_a_cell": 0.73, "added_atoms": "8 S bonded to 3 In; 1 S bonded to 4 In, with at least one of those over 0.6 Å above it. Broken bonds of the surface's own: 1."}]}, "structure": {"about": "Relaxed in r²SCAN+rVV10, in Cartesian Å, and without its 58 deepest atoms.", "cell": [[14.324, 0.0, 0.0], [-7.162, 12.405, 0.0], [0.0, 0.0, 27.0]], "added": ["S 5.22 11.45 10.64", "S 0.15 2.15 10.64", "S -5.37 11.19 10.64", "S 7.06 2.00 10.29", "S 5.36 5.28 10.29", "S 9.05 5.12 10.29", "S -1.74 5.16 10.26", "S 3.55 8.32 10.26", "S -1.82 11.33 10.26"], "others": ["O 10.95 2.30 9.49", "O 6.85 8.33 9.49", "O 3.68 1.77 9.49", "In 7.16 12.40 9.26", "In 7.30 6.39 9.12", "In 9.04 2.88 9.12", "In 5.14 3.13 9.12", "In 11.02 0.23 9.00", "In 1.85 2.74 9.00", "In 8.61 9.43 9.00", "In -3.54 6.25 8.89", "In 3.52 6.21 8.89", "In 0.02 12.34 8.89", "In -1.50 2.98 8.86", "In -3.84 12.21 8.86", "In 5.33 9.62 8.86", "In -1.82 9.59 8.59", "In 2.05 9.18 8.59", "In -0.24 6.03 8.59", "O 0.33 10.26 8.36", "O -1.90 7.56 8.36", "O 1.55 6.98 8.36", "O 9.08 0.69 8.27", "O 3.22 4.19 8.27", "O 9.18 7.52 8.27", "O -3.89 10.13 8.04", "O 3.55 10.71 8.04", "O 0.33 3.97 8.04", "O 12.78 0.93 7.94", "O 1.57 0.87 7.94", "O 7.12 10.60 7.94", "O 7.07 6.04 7.04", "O 8.85 3.25 7.04", "O 5.55 3.11 7.04", "O 3.83 6.46 6.77", "O 10.83 5.85 6.77", "O 6.81 0.09 6.77", "O -1.94 3.39 6.62", "O -3.26 12.39 6.62", "O 5.19 9.03 6.61", "O -1.61 9.56 6.45", "O -0.32 6.23 6.45", "O 1.92 9.01 6.45", "In 8.97 6.97 6.18", "In 3.80 4.28 6.18", "In 8.71 1.15 6.18", "In -2.05 7.43 6.10", "In 0.29 10.46 6.10", "In 1.75 6.91 6.10", "In 7.16 4.13 5.99", "In -3.60 10.33 5.95", "In 0.01 4.13 5.95", "In 3.58 10.35 5.95"]}, "beyond_DFT": {"method": "The RPA is exact exchange and the random-phase approximation's correlation on PBEsol's orbitals, in our DFT code, as single points without spin on the r²SCAN+rVV10 structures, and rSE adds renormalised single excitations. The slabs have one shifted k-point, or 2×2 where that needed a large correction, and 10 Å or more of vacuum, and the response a cutoff of 200 eV, with our DFT code's own corrections for the mesh and that cutoff. A 2×2 mesh moved three such energies by at most 2%, and six with large corrections by 1 to 22% (about 0.02 eV at most). 400 eV moved three on Si(100) by about 1%. These values haven't been checked against measurements.", "k_mesh": "1×1", "reaction": "O(surface) + H₂S(g) → S(surface) + H₂O(g)", "mean_from_the_starting_surface_eV": {"RPA": -1.0, "RPA+rSE": -0.72}}, "run_times": ["r²SCAN+rVV10 relaxation of the starting surface in our DFT code, with other functionals' single points (120 atoms): 1,735 s on 16 vCPUs (Intel Xeon).", "r²SCAN+rVV10 relaxations of a gas in our DFT code, with other functionals' single points, 4 runs (2 to 3 atoms): 143 to 800 s each on 8 vCPUs (AMD EPYC).", "relaxations with the treatment undone, on the learned potential PET-MAD-S (1.6): 187 s on 16 vCPUs (Intel Xeon).", "HSE06 single points in our DFT code, from r²SCAN+rVV10's states (120 atoms): 53 s on one H200.", "basin hopping on the learned potentials PET-MAD-XS and PET-MAD-S (1.6), 2 runs (120 atoms): 2,158 to 2,431 s each on 16 vCPUs (AMD EPYC).", "r²SCAN+rVV10 relaxations of a coverage's candidates in our DFT code, with other functionals' single points (120 atoms): 5,509 s on 16 vCPUs (Intel Xeon 6975P-C).", "HSE06 single points in our DFT code, from r²SCAN+rVV10's states (120 atoms): 2,656 s on 32 vCPUs (AMD EPYC 9755).", "the RPA on PBEsol's orbitals, in our DFT code, 3 runs (3 to 120 atoms): 13 to 89 s each on one H100.", "the RPA on PBEsol's orbitals, in our DFT code (120 atoms): 87 s on one H200."]}